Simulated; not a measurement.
{"formula": "InTi4Te8", "space_group": "R3m", "property": "refractive index and optical absorption", "method": {"name": "r²SCAN+rVV10 by independent particles, moved to HSE06's gap, without excitons, local fields, phonons or spin–orbit coupling", "program": "dft", "known_error": "In our test on PbTe, whose gap spin–orbit coupling nearly closes, this method falsely made it a solar cell of 28% efficiency."}, "notes": ["Spin–orbit coupling, which is left out, may change the gap and this spectrum.", "HSE06 can hold up moments and open a false gap in a compound that is really a metal, as many with one d electron or a mixed valence are.", "The onsets share the error of HSE06's gap. In our tests on 44 magnetic insulators of 3d metals, HSE06 missed the measured gap, mostly an edge of absorption, by 0.7 eV on average, and was usually too wide.", "The remaining notes are on the crystal's structure and ground state.", "r²SCAN+rVV10 can choose the wrong magnetic order, or give one to a crystal that really has none."], "caution": "Some of these results are doubtful; see the notes after them.", "structure": {"cell": {"a": 8.047, "c": 19.854}, "sites": [["In", "3a", 0, 0, 0], ["Ti", "3a", 0, 0, 0.3818], ["Ti", "9b", 0.1924, 0.8076, 0.1988], ["Te", "3a", 0, 0, 0.1379], ["Te", "3a", 0, 0, 0.6261], ["Te", "9b", 0.1695, 0.8305, 0.4489], ["Te", "9b", 0.1833, 0.8167, 0.9463]], "relaxed_in": "r²SCAN+rVV10", "starting_structure": "a calculated one from the Alexandria database"}, "values": {"refractive_index_at_long_wavelengths": 4.1, "electronic_permittivity": 16.8, "refractive_index_at_589_nm": 3.46, "refractive_index_at_589_nm_by_polarisation": {"across c": 3.48, "along c": 3.42}, "birefringence_at_long_wavelengths": 0.151, "birefringence_at_589_nm": 0.06, "abbe_number": null, "onset_of_direct_absorption_at_1_per_μm_eV": 0.77, "onset_above_band_gap_eV": 0.1, "onset_of_direct_absorption_at_10_per_μm_eV": 0.93, "direct_absorption_at_589_nm_per_μm": 31, "efficiency_of_an_ideal_solar_cell_0.5_μm_thick_by_direct_absorption_percent": 20.5}, "ground_state": {"method": "r²SCAN+rVV10", "program": "dft", "energy_above_hull_meV_per_atom": 19, "magnetic_order": "antiferromagnetic"}, "notes_on_the_results": {"notes": ["Spin–orbit coupling takes much of r²SCAN+rVV10's gap, so this spectrum, which lacks it, may be far from the real one.", "Every transition is moved up by 0.48 eV, which makes the least direct gap 0.69 eV, as in HSE06. The band gap in HSE06 is 0.66 eV, and without phonons nothing is absorbed between the two.", "The transition across r²SCAN+rVV10's least direct gap is forbidden or nearly so: its Kane energy 2|p|²/m is under 0.01 eV. The first transition at that point whose mean Kane energy is 1 eV or more lies 0.67 eV higher.", "The polarisations' onsets lie close together: their spread, from where one reaches 1 per μm to where all do, is 0.04 eV.", "Up to 8 eV, the mean ε₂, smoothed by 0.1 eV, has peaks of 14 at 1.0 eV, 13 at 1.8 eV and 13 at 3.9 eV.", "Light of 589 nm lies above the direct gap, so the index there is the real part of a complex one, which we haven't tested and which can change fast with the wavelength. The mean index doesn't rise from 656 nm to 486, where it is 3.27 and 3.16, so it has no Abbe number.", "Sunlight (AM1.5G) offers 61.1 mA/cm² above the band gap of 0.66 eV, of which a film 500 nm thick on a mirror, with no reflection at its front, absorbs 57.2. With only the radiative loss of a perfect absorber with that gap, a film's efficiency would be 20.5%. That is as uncertain as the absorption near the edge.", "The shift exceeds the gap that it corrects, so the strength of the absorption near the edge is uncertain. Where that absorption is strong, the index is uncertain too, even at long wavelengths. In a magnet one shift for all transitions is crude, and those within an ion's own shell, which colour many such crystals, are missing. If p, d or f levels of Te form a band edge, spin–orbit coupling mixes them, which can brighten a weak or forbidden transition, though not one that parity forbids.", "The remaining notes are on the crystal's structure and ground state.", "The crystal's relaxation began in space group F-43m with 13 atoms in the primitive cell, and didn't keep that symmetry.", "Against the structure on which the magnetic orders were first compared, the lowest one's relaxation shifts atoms by up to 0.11 Å.", "Calculated moments can open a gap as narrow as this crystal's in one that is really a metal, as r²SCAN's do in TaSe₂, though a real gap may also be wider."]}, "run_times": {"this_property": ["HSE06 single point with band energies, 3 runs (26 atoms, 16 k-points, spin-polarised): from 3.2 min (bands at 4 k-points) to 6.9 min (bands at 7 k-points) on 32 vCPUs (Intel Xeon), summing to 14 min.", "PBEsol+U single point, 2 runs (26 atoms, 4 k-points, spin-polarised): 14 to 19 s each on 4 vCPUs (Intel Xeon).", "PBEsol+U search for the lowest filling of the orbitals (26 atoms, 4 k-points, spin-polarised, light settings): 7.7 min on 4 vCPUs (Intel Xeon).", "r²SCAN+rVV10 single point with independent-particle optics (26 atoms, 108 k-points, 360 bands, k·p interpolation between the k-points, spin-polarised): 3.9 min on 16 vCPUs (Intel Xeon).", "r²SCAN+rVV10 single point with independent-particle optics (26 atoms, 108 k-points, 1 k-point for the optics, 74 empty bands, spin-polarised): 3.4 min on 16 vCPUs (Intel Xeon).", "Together these used 10 vCPU-hours."]}}